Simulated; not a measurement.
{"formula": "LiB3O5", "space_group": "Pna2_1", "property": "the band gap in LAK, TASK, mTASK or HLE17, semilocal stand-ins for a hybrid", "method": {"name": "a meta-GGA made for gaps, starting from the crystal as relaxed in r²SCAN", "program": "VASP 6.6.1", "settings": {"functional": "HLE17"}, "run_in": "HLE17", "in_general": "Each meta-GGA is self-consistent on the ground state's structure and magnetic order, without spin–orbit coupling. In our tests against measured gaps, mean errors for s–p semiconductors and wide-gap insulators were: TASK +0.1 and −0.5 eV, mTASK +0.4 and +0.5, LAK −0.2 and −2.4, HLE17 −0.3 and −1.7, and r²SCAN −0.6 and −2.5. All were low for oxides with empty d shells, and TASK averaged −0.7 in oxides and fluorides. VASP gives the levels, and our own scripts find the band edges. Any check in GPAW calls Libxc through a wrapper of our own for LAK and HLE17, and makes some of its PAW files afresh.", "caveats": ["HLE17's authors scaled its exchange and correlation empirically, partly to match semiconductors' measured band gaps, and this crystal may have been among those used."]}, "values": {"band_gap_in_HLE17_in_eV": 7.77, "excess_of_the_least_direct_gap_over_the_band_gap_in_HLE17_in_eV": 0.18}, "structure": {"cell": {"a": 8.384, "b": 7.346, "c": 5.188}, "sites": [["Li", "4a", 0.0826, 0.0684, 0], ["B", "4a", 0.0093, 0.6647, 0.1367], ["B", "4a", 0.1576, 0.7486, 0.7589], ["B", "4a", 0.1949, 0.4422, 0.9405], ["O", "4a", 0.0589, 0.7986, 0.9628], ["O", "4a", 0.0853, 0.5032, 0.141], ["O", "4a", 0.1164, 0.2941, 0.7932], ["O", "4a", 0.1601, 0.8733, 0.5635], ["O", "4a", 0.2405, 0.5901, 0.7595]], "relaxed_in": "r²SCAN", "starting_structure": "a measured one from the Crystallography Open Database"}, "notes_on_the_results": {"notes": ["Band gap in HLE17, by VASP, on the structure that r²SCAN gave: 7.77 eV, indirect, from Γ to a point near k = (0, 0, 0.45). The least direct gap is 7.94 eV, at a point near k = (0, 0, 0.26). Here k is in the reciprocal axes of the conventional cell.", "Band gap in r²SCAN itself, by our DFT code in the ground state: 7.16 eV, direct, at Γ."]}, "run_times": {"this_calculation": ["VASP, HLE17 ground state and band-edge search (36 atoms, 45 k-points): 8.6 min on 16 vCPUs (AMD EPYC)."]}}